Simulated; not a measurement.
{"formula": "BaMgNiGa2", "space_group": "P4/mmm", "property": "relaxed structure and formation energy", "method": {"name": "r²SCAN", "program": "dft", "known_error": "On alloys and other crystals with few anions or none in our tests, it missed measured formation enthalpies by 0.05 eV per atom and volumes by 1.5% on average. Its competing phases and elements may have used any of our builds. Put on one zero, their energies agreed within 0.13 meV per atom in nine of ten, but about one magnetic run in fifty ended in another state."}, "notes": ["A learned potential took the relaxation's first steps, and DFT finished it. No distortion of lower symmetry was looked for, except any that an order of spins or orbitals brings, so the crystal may be unstable against one.", "The hull is built from a list of measured and predicted phases of these elements, in the same method. Most of those were relaxed by a learned potential and then loosely by DFT, which in a few left the potential's cell as it was.", "In our tests the cohesive energies of 22 transition metals missed by 0.4 eV per atom on average, and a compound carries its elements' errors in proportion.", "The states at the Fermi level are averaged over about 0.1 eV.", "Our list of phases has no other structure of this formula, so none was compared."], "structure": {"cell": {"a": 4.714, "c": 4.917}, "sites": [["Ba", "1a", 0, 0, 0], ["Mg", "1c", 0.5, 0.5, 0], ["Ni", "1d", 0.5, 0.5, 0.5], ["Ga", "2e", 0, 0.5, 0.5]], "relaxed_in": "r²SCAN", "before_relaxation": {"source": "a calculated one from the Alexandria database", "space_group": "P4/mmm", "cell": {"a": 4.764, "c": 4.959}, "sites": [["Ba", "1a", 0, 0, 0], ["Mg", "1c", 0.5, 0.5, 0], ["Ni", "1d", 0.5, 0.5, 0.5], ["Ga", "2e", 0, 0.5, 0.5]]}}, "values": {"formation_energy_eV_per_atom": -0.309, "energy_above_hull_meV_per_atom": 128, "cohesive_energy_eV_per_atom": 3.12, "band_gap_eV": 0.0, "states_at_fermi_level_per_eV_per_atom": 0.35, "unenhanced_sommerfeld_coefficient_mJ_per_K2_per_mol_of_atoms": 0.84, "density_g_per_cm3": 5.47, "volume_Å3_per_atom": 21.86, "magnetic_order": "none", "dimensions_of_bonding": 3, "is_polar": false, "nearest_neighbours_Å": {"Ni–Ga": 2.36, "Mg–Ni": 2.46, "Ba–Mg": 3.33}, "neighbours": {"Ba": "4 Mg at 3.33 Å and 8 Ga at 3.41 Å [cuboctahedron]", "Mg": "2 Ni at 2.46 Å (180° apart) and 4 Ba at 3.33 Å", "Ni": "4 Ga at 2.36 Å and 2 Mg at 2.46 Å", "Ga": "2 Ni at 2.36 Å (180° apart), 4 Ga at 3.33 Å, 4 Ba at 3.41 Å and 4 Mg at 3.41 Å"}, "lowest_mixture_of_other_formulas": [{"formula": "BaGa2", "space_group": "P6/mmm", "share_of_atoms": 0.3, "formation_energy_eV_per_atom": -0.577, "structure_is_from": "the Materials Project"}, {"formula": "Mg3Ni2Ga", "space_group": "Fd-3m", "share_of_atoms": 0.24, "formation_energy_eV_per_atom": -0.298}, {"formula": "Mg2Ni3Ga", "space_group": "R-3m", "share_of_atoms": 0.24, "formation_energy_eV_per_atom": -0.326, "structure_is_from": "OQMD"}, {"formula": "Ba5Ga6", "space_group": "P6_3/mcm", "share_of_atoms": 0.22, "formation_energy_eV_per_atom": -0.515, "structure_is_from": "the Materials Project"}], "energy_above_that_mixture_meV_per_atom": 128}, "notes_on_the_results": {"notes": ["The formation energy is relative to bcc Ba, hcp Mg, ferromagnetic fcc Ni and α-Ga.", "No lower state came from starting with parallel or opposed spins."]}, "run_times": {"relaxation_and_ground_state": ["The learned potential PET-OMat, first guess at the structure, which DFT may not use (5 atoms): 9 s on 4 vCPUs (AMD EPYC).", "r²SCAN single point, 10 runs: from 5 s (5 atoms, 288 k-points, light settings) to 27 s (10 atoms, 144 k-points, spin-polarised, light settings) on 4 vCPUs (Intel Xeon), summing to 2.2 min.", "r²SCAN relaxation (5 atoms, 320 k-points, 5 steps): 15 s on 4 vCPUs (Intel Xeon).", "r²SCAN single point with band energies (5 atoms, 392 k-points, bands at 193 k-points): 12 s on 4 vCPUs (Intel Xeon).", "Together these used 11 vCPU-minutes."]}}